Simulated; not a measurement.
{"formula": "Li2GeVO5", "space_group": "P4/nmm", "property": "relaxed structure and formation energy", "method": {"name": "r²SCAN+U (U = 1 eV on V)", "program": "dft", "known_error": "On oxides and halides with a U in our tests, it missed measured formation enthalpies by 0.03 eV per atom and volumes by 1% on average. Its competing phases and elements may have used any of our builds. Put on one zero, their energies agreed within 0.13 meV per atom in nine of ten, but about one magnetic run in fifty ended in another state."}, "notes": ["A learned potential took the relaxation's first steps, and DFT finished it. No distortion of lower symmetry was looked for, except any that an order of spins or orbitals brings, so the crystal may be unstable against one.", "The hull is built from a list of measured and predicted phases of these elements, in the same method. Most of those were relaxed by a learned potential and then loosely by DFT, which in a few left the potential's cell as it was.", "The energies of the metals with a U, and of O₂, F₂ and Cl₂, each have a shift that is fitted to measured formation enthalpies.", "A label such as O1 counts that element's sites, in the structure's order.", "Our list of phases has no other structure of this formula, so none was compared.", "Its gap is called direct or indirect in the zone of the magnetic cell, which is twice as large as the crystal's primitive cell and folds its bands.", "In our tests on six oxides and oxyhalides of Ti or V with one d electron, the gap in r²SCAN with a U was 0.1 to 0.7 eV too narrow in three, but about 0.8 too wide in the three whose measured gaps are only 0.1 to 0.2 eV.", "r²SCAN+U can choose the wrong magnetic order, or give one to a crystal that really has none.", "A U can give moments to a compound with one d electron that really has none, as it does the metal SrVO₃, and VO₂, whose ions really pair."], "caution": "Some of these results are doubtful; see the notes after them.", "values": {"formation_energy_eV_per_atom": -2.308, "energy_above_hull_meV_per_atom": 3, "band_gap_eV": 2.07, "gap_is_direct": false, "least_direct_gap_eV": 2.15, "density_g_per_cm3": 3.78, "volume_Å3_per_atom": 10.61, "magnetic_order": "antiferromagnetic", "kind_of_order_is_decided_in_this_method": false, "net_moment_μB_per_formula_unit": 0.0, "dimensions_of_bonding": 3, "is_polar": false, "nearest_neighbours_Å": {"V–O": 1.64, "Ge–O": 1.75, "Li–O": 2.03}, "neighbours": {"Li": "6 O (4 at 2.03 and 2 at 2.53 Å) [LiO₆ octahedron, uneven bonds, angles 79 to 101°]", "Ge": "4 O at 1.75 Å [GeO₄ tetrahedron]", "V": "5 O (1 at 1.64 and 4 at 1.96 Å) [VO₅ square pyramid]", "O1": "1 V at 1.64 Å and 4 Li at 2.53 Å", "O2": "1 Ge at 1.75 Å, 1 V at 1.96 Å and 2 Li at 2.03 Å"}, "shortest_distances_of_other_pairs_Å": {"Li–V": 2.94, "Li–Ge": 3.22, "Li–Li": 3.25, "Ge–V": 3.28}, "lowest_mixture_of_other_formulas": [{"formula": "LiGe2VO6", "space_group": "P2_1/c", "share_of_atoms": 0.556, "formation_energy_eV_per_atom": -2.16, "structure_is_from": "the Materials Project"}, {"formula": "Li3VO4", "space_group": "Pmn2_1", "share_of_atoms": 0.444, "formation_energy_eV_per_atom": -2.5, "structure_is_from": "the Materials Project"}], "energy_above_that_mixture_meV_per_atom": 3}, "structure": {"origin_choice": 2, "cell": {"a": 6.508, "c": 4.511}, "sites": [["Li", "4d", 0, 0, 0], ["Ge", "2b", 0.75, 0.25, 0.5], ["V", "2c", 0.25, 0.25, 0.4046], ["O", "2c", 0.25, 0.25, 0.7672], ["O", "8i", 0.25, 0.5356, 0.2655]], "relaxed_in": "r²SCAN+U (U = 1 eV on V)", "before_relaxation": {"source": "a calculated one from the Materials Project", "space_group": "P4/nmm", "origin_choice": 2, "cell": {"a": 6.598, "c": 4.607}, "sites": [["Li", "4d", 0, 0, 0], ["Ge", "2b", 0.75, 0.25, 0.5], ["V", "2c", 0.25, 0.25, 0.4054], ["O", "2c", 0.25, 0.25, 0.7698], ["O", "8i", 0.25, 0.5362, 0.2674]]}}, "measured": ["The measured magnetic order is antiferromagnetic, in a columnar pattern (quoted by Tsirlin et al., arXiv:0801.1434, 2008).", "A real order can be non-collinear, or repeat over a longer distance than any of the few arrangements that are calculated."], "notes_on_the_results": {"notes": ["The lowest orders that were compared lie within 1 meV per magnetic atom of each other, so in this method the crystal would order only below about 10 K, if at all, unless other pairs of spins couple more strongly.", "Through its 6 O, Li shares edges with 4 Li and 2 V, and corners with 2 Li (Li–O–Li 131°), 4 Ge and 2 V. Through its 4 O, Ge shares corners with 8 Li and 4 V. Through its 5 O, V shares edges with 4 Li, and corners with 4 Li and 4 Ge.", "The formation energy is relative to bcc Li, diamond Ge, V's fitted energy and O₂'s fitted energy.", "The relaxed crystal is itself among the listed phases, one from the Materials Project, and the Materials Project or the COD lists a sample in its space group.", "The magnetic order is undecided, since the lowest states are too close to rank with confidence.", "The gap depends on the order: in r²SCAN+U and on the same k-points, another state, with a net moment of 1.0 μB per formula unit, has a gap that is 0.28 eV narrower.", "Occupations of the d shells' natural orbitals, out of 1 for each spin, with U = 1 eV on V: V, majority 0.99, 0.35, 0.26 × 3 and minority 0.30, 0.26, 0.22 × 2, 0.09.", "The electrons with a U may settle in several states, and this is the lowest that a search found in this cell."]}, "run_times": {"relaxation_and_ground_state": ["r²SCAN+U single point, 17 runs: from 7 s (18 atoms, 45 k-points, light settings) to 30 s (18 atoms, 192 k-points, spin-polarised) on 4 vCPUs (AMD EPYC), summing to 4.0 min.", "r²SCAN+U single point, 3 runs (36 atoms, spin-polarised): from 10 s (24 k-points, light settings) to 21 s (96 k-points) on 16 vCPUs (AMD EPYC), summing to 41 s.", "r²SCAN+U search for the lowest filling of the orbitals, 2 runs (spin-polarised, light settings): 9 s (18 atoms, 16 k-points) and 14 s (36 atoms, 8 k-points) on 4 vCPUs (AMD EPYC).", "r²SCAN+U relaxation (18 atoms, 48 k-points, spin-polarised, 7 steps): 8 s on 16 vCPUs (AMD EPYC).", "r²SCAN+U single point with band energies, 2 runs (36 atoms, 96 k-points, spin-polarised): 29 s (bands at 21 k-points) and 33 s (bands at 52 k-points) on 16 vCPUs (AMD EPYC).", "Together these used 47 vCPU-minutes."]}}